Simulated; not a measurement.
{"formula": "Cs2Mg(H2P2O7)2·2H2O", "space_group": "P-1", "property": "large polarons", "method": {"name": "r²SCAN, by Fröhlich's model and Feynman's solution of it, from the band masses, the Born charges and the vibrations at Γ", "program": "dft", "known_error": "In our tests on six simple semiconductors and halides, the electrons' coupling lay within 20% of the value that follows from measurements in five (listed by Devreese, arXiv:cond-mat/0004497) and was half of it in CuCl (whose measured phonon we took from memory), and holes, edges of d or f bands and compounds of Pb, Bi or Po weren't tested."}, "notes": ["Masses are in electron masses, at the polar phonons' energy from each band edge, and α is the Fröhlich coupling. The model leaves out short-range forces, which can trap a carrier whatever its α.", "Here k is in the reciprocal vectors of the cell that is given.", "The remaining notes are on the crystal's structure and ground state.", "The gap in r²SCAN is typically 20 to 30% too narrow, by our tests."], "caution": "Some of these results are doubtful; see the notes after them.", "values": {"electron_frohlich_coupling": 3.45, "electron_polaron_binding_meV": 179, "electron_polaron_mass_m_e": 1.1, "hole_frohlich_coupling": 31.3, "hole_polaron_binding_meV": null, "hole_polaron_mass_m_e": null, "mean_longitudinal_polar_phonon_meV": 49}, "structure": {"cell": {"a": 7.057, "b": 7.459, "c": 7.98, "alpha": 83.64, "beta": 68.87, "gamma": 87.53}, "sites": [["Cs", "2i", 0.4099, 0.795, 0.2207], ["Mg", "1a", 0, 0, 0], ["H", "2i", 0.1164, 0.1952, 0.6553], ["H", "2i", 0.1271, 0.3226, 0.7971], ["H", "2i", 0.2224, 0.471, 0.0489], ["H", "2i", 0.3995, 0.2498, 0.4041], ["P", "2i", 0.1277, 0.2457, 0.2612], ["P", "2i", 0.2732, 0.6958, 0.7532], ["O", "2i", 0.0797, 0.2054, 0.784], ["O", "2i", 0.1136, 0.7233, 0.6482], ["O", "2i", 0.1665, 0.1219, 0.1162], ["O", "2i", 0.1977, 0.1819, 0.4144], ["O", "2i", 0.2228, 0.4356, 0.1764], ["O", "2i", 0.2374, 0.5095, 0.854], ["O", "2i", 0.2557, 0.8487, 0.8651], ["O", "2i", 0.473, 0.7031, 0.5839]], "relaxed_in": "r²SCAN", "starting_structure": "a measured one from the Crystallography Open Database"}, "ground_state": {"method": "r²SCAN", "program": "dft", "energy_above_hull_meV_per_atom": 0, "magnetic_order": "none"}, "notes_on_the_results": {"notes": ["ε∞ is 2.31 and ε₀ is 5.47, and 1/ε∞ − 1/ε₀, as a mean over directions, is 0.248. The longitudinal polar modes that screen most lie between 9 and 167 meV. One mean stands for them only roughly.", "Electrons, at Γ: the conductivity mass is 0.50, and α uses ⟨√m⟩² = 0.50. Summed over the polar modes, α is 3.45, and with a mean phonon of 49 meV the length √(ħ/2mω) is 12.4 Å. The polaron is bound by 179 meV, and its mass is 1.1.", "Holes, at the zone-boundary point k = (0, 0.5, 0.5): the conductivity mass is 26, and α uses ⟨√m⟩² = 42. Summed over the polar modes, α is 31.30, and with a mean phonon of 50 meV the length √(ħ/2mω) is 1.3 Å. The polaron is bound by 5350 meV, and its mass is 1600000. With the band's anisotropy, the coupling is taken to add to the polaron's mass as α = 41.82 would in a round band. By direction and band, the masses run from about 13 to 200 or more, so one mass stands for them only roughly. The polaron's binding and mass count as no value, since so strongly coupled a carrier may well trap itself and hop, which a large polaron's model doesn't describe."]}, "run_times": {"this_property": ["r²SCAN DFPT Γ-point phonons, permittivity and Born charges with their ground state (31 atoms, 36 k-points, further k-points of its own for the field's response): 2.5 min on 16 vCPUs (Intel Xeon).", "r²SCAN single point with band energies, 2 runs (31 atoms, 36 k-points, bands at 189 k-points): 11 to 32 s each on 16 vCPUs.", "Together these used 52 vCPU-minutes."]}}